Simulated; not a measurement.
{"formula": "CaB4S7", "space_group": "Pmn2_1", "property": "point defect", "of": {"defect": "S vacancy", "site": ["S", "4b", 0.1232, 0.3328, 0.4668]}, "method": {"name": "r²SCAN supercell at one k-point, searched from several starting structures in PBEsol, corrected for its size, and set against HSE06's band edges", "program": "VASP 6.6.1, with our DFT code for the band edges and the permittivity, and pydefect 0.10.1 for the correction", "known_error": "Seven anion vacancies' levels were 0.6 eV from measured ones on average; formation energies were 0.5 eV off for Schottky and Frenkel pairs, nearly all in halides, and a like calculation of neutral oxygen vacancies was 0.8 eV off."}, "notes": ["The remaining notes are on the crystal's structure and ground state.", "The gap in r²SCAN is typically 20 to 30% too narrow, by our tests."], "caution": "Some of these results are doubtful; see the notes after them.", "values": {"host_band_gap_eV": 3.77, "stable_charges": [2, 0, -1, -2], "further_charges_may_be_stable": true, "transition_levels": [{"charges": "+2/0", "above_valence_band_eV": 2.12, "below_conduction_band_eV": 1.65}, {"charges": "0/-1", "above_valence_band_eV": 2.25, "below_conduction_band_eV": 1.52}, {"charges": "-1/-2", "above_valence_band_eV": 2.63, "below_conduction_band_eV": 1.14}], "formation_energy_with_fermi_level_at_valence_band_top_eV": {"+2": -1.34, "+1": 0.9, "0": 2.9, "-1": 5.16, "-2": 7.79}, "formation_energy_with_fermi_level_in_mid_gap_eV": 2.43, "growth_for_these_energies": {"favours_the_defect": "most", "chemical_potentials_from_elements_at_0_K_eV": {"S": -0.58}, "in_equilibrium_with": ["the phases into which the crystal would decompose, in its place", "solid B₂S₃ from our own calculations", "solid BS from our own calculations"]}, "opposite_growth": {"chemical_potentials_from_elements_at_0_K_eV": {"S": -0.25}, "in_equilibrium_with": ["the phases into which the crystal would decompose, in its place", "solid B₂S₃ from our own calculations", "solid BS₂"], "adds_to_formation_energy_eV": 0.33}, "unpaired_electrons": {"+2": 0, "0": 0, "-1": 1, "-2": 0}}, "structure": {"cell": {"a": 13.165, "b": 5.469, "c": 5.27}, "sites": [["Ca", "2a", 0, 0.1569, 0], ["B", "4b", 0.1228, 0.6694, 0.3721], ["B", "4b", 0.2475, 0.1744, 0.389], ["S", "2a", 0, 0.8238, 0.4878], ["S", "4b", 0.1232, 0.3328, 0.4668], ["S", "4b", 0.1255, 0.7124, 1.0106], ["S", "4b", 0.2402, 0.8385, 0.5111]], "relaxed_in": "r²SCAN", "starting_structure": "a calculated one from the Alexandria database"}, "ground_state": {"method": "r²SCAN", "program": "our DFT code", "energy_above_hull_meV_per_atom": 43, "magnetic_order": "none"}, "notes_on_the_results": {"notes": ["Charges from +2 to −2 were calculated, in a supercell of 96 atoms whose images lie 10.9 Å apart. There, at one mean-value k-point, away from Γ, VASP relaxed 16 defect structures with PBEsol, and then, with r²SCAN, the best at each charge that the defect held. A relaxation stops, often at its first step in the second functional, once it is predicted to gain under 4 meV more in the first or 8 meV in the second, and that gain is counted. One that runs out of steps may have up to 50 meV left. The size correction (after Kumagai and Oba) uses a static permittivity of 11.1 to 17.9 by axis. Of three sites it is on the one that is lowest at a charge of +2, by 0.36 and 0.77 eV in PBEsol. Its other charges were started only there, and on another site its levels may differ. Of the four sites that S has, only three were calculated.", "Aligned by the mean electrostatic potential, HSE06's valence-band top lies 0.44 eV below r²SCAN's, and its conduction-band bottom 0.23 eV above r²SCAN's, whose gap is 3.11 eV with the supercell's settings. Unless it is said below, a deep level stays put while those edges move, so its depth changes by that edge's shift.", "The level (+2/0) takes more than one electron at once (negative U), and there the charge +1 lies 0.12 eV higher.", "At a charge of +2, its 2 nearest B (at first 1.90 Å away) move about 0.6 Å outwards. At a charge of 0, its 2 nearest B (at first 1.90 Å away) move about 0.35 Å inwards. At a charge of −1, with one unpaired electron and 65% of the atoms' spin on two B, one B atom nearby moves 1.1 Å, and then has 1 B at 1.63 Å and 2 S at 1.87 Å, while one other B atom moves 0.9 Å. At a charge of −2, one B atom nearby moves 1.2 Å, and then has 1 B at 1.56 Å and 2 S at 1.85 to 1.90 Å, while one other B atom moves 1.0 Å.", "These energies put the crystal 43 meV per atom above its competing phases of other formulas, so it is taken as level with them, which narrows the chemical potentials' range or fixes them.", "At a charge of 0 the defect can capture a hole from the valence-band top, which frees 2.01 eV. Its luminescence isn't settled, since with the atoms held the charge of +1 didn't stay on the defect, so these numbers are only for information. The atoms then move, by 8.6 amu^½ Å in mass-weighted distance, and give 1.76 eV to phonons, so the emission peaks at 0.25 eV. Of that relaxation, 0.09 eV is the correction for the cell's size, mostly for the ions' polarisation beyond it. The motion and its forces are only those within the cell. By the forces that set off that motion, the phonons' mean energy is 8 meV, and so the Huang–Rhys factor is 219. That makes the band 0.28 eV wide at half its height in the cold, and 0.71 eV at 300 K. The two states' parabolas cross 0.01 eV up, which is the classical barrier to capture without light. Any error in HSE06's gap passes into these energies. This capture is at the level (+1/0), 2.01 eV above the valence-band top and 1.76 eV below the conduction-band bottom. That isn't among the levels above, since the state at a charge of +1 misses being stable by 0.12 eV where it comes nearest. In that state, with one unpaired electron and 67% of the atoms' spin on one B, its 2 nearest B (at first 1.90 Å away) move by 0.3 to 0.5 Å outwards.", "With the Fermi level at the conduction-band bottom, B on S's site and a distant vacancy of B together cost 4.7 eV less, so there this vacancy may turn into such a pair.", "With the Fermi level less than 0.67 eV above the valence-band top its energy is below zero, so it would form until it had pushed the Fermi level back.", "Only the nearest neighbours are listed, so longer bonds may be left out. HSE06 often makes so wide a gap too narrow, by a few tenths of an eV or, in the widest, by over 2 eV, so levels may lie further from one edge or both than is given, and one just inside the true gap may be missed. The edges' error also passes into the formation energies of charged states, and of those with a shallow or localised carrier."]}, "run_times": {"this_property": ["Our DFT code, r²SCAN single point (24 atoms, 36 k-points): 22 s on 4 vCPUs (Intel Xeon).", "Our DFT code, HSE06 single point with band energies (24 atoms, 18 k-points, bands at 6 k-points): 99 s on 16 vCPUs (AMD EPYC).", "Our DFT code, r²SCAN single point with band energies (24 atoms, 64 k-points, bands at 4 k-points): 52 s on 4 vCPUs (Intel Xeon).", "Our DFT code, r²SCAN DFPT Γ-point phonons, permittivity and Born charges with their ground state (24 atoms, 36 k-points, further k-points of its own for the field's response): 71 s on 16 vCPUs (AMD EPYC).", "Our DFT code, r²SCAN DFPT Γ-point phonons with their ground state (24 atoms, 100 k-points): 90 s on 16 vCPUs (AMD EPYC).", "pydefect, finite-size charge corrections, 18 runs: 2 to 4 s each on 4 vCPUs (AMD EPYC), summing to 48 s.", "Its runs, timed or not, include those on the perfect crystal, and any on an element, but not those behind its hull of competing phases."]}}